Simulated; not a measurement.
{"formula": "PaP2", "space_group": "P4/nmm", "property": "electric field gradients and quadrupole couplings", "method": {"name": "r²SCAN", "program": "dft", "known_error": "In our tests on 74 crystals, 83 quadrupole couplings of various elements lay typically 10% from the measured ones, and within 25% four times in five, though small ones can be far off."}, "notes": ["The gradients are for atoms at rest. Vzz is the tensor's principal value of largest size. A site's number counts its element's sites in the structure's order.", "Spin–orbit coupling is left out, which can move the gradients at and beside Pa. In our tests it moved some heavy elements' by next to nothing, and Bi's in Bi₂Se₃ by over half.", "The remaining notes are on the crystal's structure and ground state.", "A real form can lie above another if it is made at high pressure or temperature. DFT can also misrank two forms, as r²SCAN puts rutile above anatase, and hcp Co above bcc.", "Few compounds of Pa have been made, so a missing competing phase is likelier than usual.", "DFT can miss strong correlation in the 5f bands of protactinium, so the real states at the Fermi level may be quite different."], "values": {"sites": {"Pa": {"Vzz_1e21_V_per_m2": null}, "P1": {"Vzz_1e21_V_per_m2": -9.83, "asymmetry": 0.0, "Vzz_axis": "along c"}, "P2": {"Vzz_1e21_V_per_m2": 1.46, "asymmetry": 0.0, "Vzz_axis": "along c (towards a neighbouring Pa)"}}}, "structure": {"origin_choice": 2, "cell": {"a": 3.859, "c": 7.883}, "sites": [["Pa", "2c", 0.25, 0.25, 0.278], ["P", "2a", 0.75, 0.25, 0], ["P", "2c", 0.25, 0.25, 0.6385]], "relaxed_in": "r²SCAN", "starting_structure": "a calculated one from the Materials Project"}, "ground_state": {"method": "r²SCAN", "program": "dft", "energy_above_hull_meV_per_atom": 6, "magnetic_order": "none"}, "notes_on_the_results": {"notes": ["In 10²¹ V/m², Vzz comes out as +5.08 (asymmetry 0.00) at Pa. That isn't given as a value, since the f shell may be partly filled, and this calculation can't be relied on for which of its orbitals are filled.", "By Löwdin's projections, P1's p orbital along the axis of Vzz holds 1.27 electrons, and the two across it 1.02 each on average; P2's p orbital along the axis of Vzz holds 1.16 electrons, and the two across it 1.19 each on average. These counts move charge from anions to cations, so they compare only between sites with like neighbours, and to about 0.03 electron. In our tests such counts followed large changes of a gradient, but not always those of about 10%.", "The remaining notes are on the crystal's structure and ground state.", "The crystal lies 6 meV per atom above another structure of this formula, one built by analogy with a form of UP₂, in space group I4mm."]}, "run_times": {"this_property": ["r²SCAN single point with electric field gradients (6 atoms, 3,388 k-points): 22 s on 16 vCPUs (AMD EPYC).", "r²SCAN single point with electric field gradients (6 atoms, 1,568 k-points): 33 s on 4 vCPUs (AMD EPYC).", "r²SCAN single point (6 atoms, 810 k-points): 19 s on 4 vCPUs (AMD EPYC).", "Together these used 9.3 vCPU-minutes."]}}